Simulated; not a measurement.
{"material": "amorphous SiO₂/largely crystalline HfO₂ with an oxide layer of 50% Ga and 50% Nb", "family": "dipole layers between amorphous silica and largely crystalline hafnia", "design": {"dopant": "Ga", "codopant": "Nb", "share": 50}, "added_cations_1e14_per_cm2": {"Ga": 3.63, "Nb": 3.63}, "method": "Learned potentials made this structure. NEP89 quenched the two films, and PET-MAD relaxed them, and then, with every mass set to 25 u, melted the middle of the stack at 5000 K, held it at 3200 K for 4.5 ps, cooled it to 1400 K in 9 ps and then to 100 K, and relaxed it. r²SCAN at 500 eV (PAW, Γ point, dipole correction) then relaxed it for up to 12 steps, towards 0.12 eV/Å. Atoms tagged 0 stayed where the potentials put them, and those tagged 2 moved as one body. The undoped stacks' and crystalline oxides' values were calculated beforehand in the DFT code, with the same PAW files. A threshold shift is the vacuum step of a blank, which is the same stack with a layer of HfO₂, less this stack's.", "check_against_measurements": "This method missed its check: for six elements, differences between mean shifts were 0.32 V off, where 0.25 was allowed and predicting no change gives 0.44. That supports a large change's direction, and not its size. The other quantities are unchecked. No measured shift was compared for Ga. No measured shift was compared for Nb.", "limits": "There is no silicon channel, gate metal or fixed charge, and the layer was put at the interface by hand. The potentials have no explicit long-range electrostatics. PET-MAD's energies favour large dipoles more than r²SCAN's do, so it probably exaggerates differences between layers. The slab's free faces can set its gap. The melt's height is fixed by an assumed volume for each oxide, which the added thickness mostly repeats.", "note": "This is one small glass. Its step scatters from glass to glass by 0.6 to 1.2 V, depending on the layer, so only the mean of many is a prediction. A state's shares are as the DFT code divides it among the atoms, and another division would give other shares.", "zero_of_the_shifts": "The blank only adds HfO₂ to HfO₂, which should shift nothing, yet its vacuum step lies 0.26 ± 0.05 V from that of the stack with no layer, for an unknown cause. So the zero of these shifts is unsure by about that much, and those from the blank were mostly more negative than the measured ones. This layer's mean shift is negative from the blank and positive from the stack with no layer, so the calculation doesn't show which way it moves a threshold.", "threshold_shift_of_all_cells_V": {"mean": -0.053, "standard_error": 0.07, "cells": 127, "mean_from_the_stack_with_no_layer": 0.209}, "r2SCAN": {"vacuum_step_hafnia_less_silica_eV": -2.77, "slab_gap_eV": 3.933, "highest_filled_state_shares": {"Si": 0.01, "O": 0.96, "Hf": 0.01, "Ga": 0.01, "Nb": 0.01}, "lowest_empty_state_shares": {"Si": 0.0, "O": 0.39, "Hf": 0.6, "Ga": 0.0, "Nb": 0.0}, "threshold_shift_V": 1.297, "largest_force_left_eV_per_angstrom": 0.087, "dopants": {"Ga": {"effective_coordination_number": 3.69, "oxygen_bond_angstrom": 1.819, "share_of_its_oxygens_on_Si": 0.27, "share_of_its_oxygens_on_Hf": 0.33}, "Nb": {"effective_coordination_number": 4.21, "oxygen_bond_angstrom": 1.89, "share_of_its_oxygens_on_Si": 0.29, "share_of_its_oxygens_on_Hf": 0.24}}, "Si_O_Si_bridges": 43, "oxygens_on_one_Si": 10, "O_O_bonds": 0}, "structure_from_the_learned_potentials": {"cell_angstrom": [10.5, 10.5, 29.0], "elements": "Si Si O O O O O Si O O Si O O O Si O O O Si O O Si Si O O O O Si O O O O Si O Si O Si O Si O O O O O Si O Si Si Si O O Si Si O O O O O O Si O O O O O Si O Si Si O Si O O O O Hf O Hf Hf Hf O O O O O O Hf Hf Hf O O O Hf Hf Hf O O O O O Hf O O O O Hf Hf O O Hf O Hf O O O Hf Hf O O O Hf Hf O O Hf O Hf Hf O Hf O Hf O O O O O O O O O O O O O O O Ga Nb Ga O Nb Nb O O O O O O O O O O Nb Ga O O Ga", "tags": "000111010100000011001001000110110001111011011111100000000101101100010110222122122112112112122112112122221111222212121212121111222122111111112222111111111111111111111111", "positions_angstrom": [[7.484, 8.54, 6.097], [7.099, 0.85, 6.086], [1.597, 6.34, 5.755], [5.693, 0.139, 11.93], [4.316, 3.584, 10.014], [8.34, 0.216, 11.402], [4.735, 9.194, 8.764], [1.712, 8.904, 11.513], [6.748, 2.186, 5.219], [0.071, 8.993, 11.322], [2.865, 2.581, 6.222], [6.34, 3.605, 7.33], [8.898, 7.745, 6.144], [1.711, 3.65, 5.785], [1.023, 4.974, 6.396], [5.766, 0.5, 6.985], [3.563, 4.962, 14.995], [8.177, 4.917, 12.153], [5.43, 6.338, 5.861], [4.28, 2.982, 5.582], [6.663, 2.374, 10.822], [6.027, 9.98, 8.236], [9.657, 0.68, 7.916], [0.389, 0.876, 10.858], [5.428, 6.012, 7.476], [2.886, 7.628, 7.712], [1.308, 4.886, 7.998], [2.589, 4.3, 13.946], [1.637, 6.167, 10.215], [9.919, 5.189, 6.204], [6.692, 0.23, 9.457], [9.745, 5.196, 9.848], [6.574, 5.019, 8.113], [10.076, 2.051, 8.71], [5.82, 3.424, 5.789], [1.744, 2.981, 10.028], [6.849, 0.766, 10.961], [1.436, 0.624, 18.02], [1.598, 6.071, 11.843], [6.456, 7.503, 5.431], [2.929, 2.716, 13.675], [9.909, 3.147, 11.257], [7.07, 8.876, 7.645], [2.63, 5.028, 12.496], [5.776, 3.747, 10.708], [6.538, 4.783, 9.699], [9.569, 4.724, 11.397], [2.911, 1.558, 14.801], [9.744, 10.246, 10.688], [3.097, 2.569, 7.821], [2.08, 8.963, 5.626], [1.762, 10.338, 6.456], [2.645, 7.499, 6.107], [8.332, 1.097, 7.106], [2.472, 10.2, 7.9], [7.482, 9.965, 5.285], [10.321, 6.966, 8.155], [2.487, 8.77, 10.082], [4.007, 6.961, 5.418], [0.538, 5.825, 9.084], [2.502, 10.074, 12.296], [2.395, 1.121, 5.701], [9.478, 10.054, 9.084], [3.64, 1.114, 10.018], [0.201, 0.15, 6.785], [9.241, 6.435, 7.034], [7.943, 5.784, 7.725], [0.282, 2.324, 10.172], [3.154, 8.936, 8.634], [1.926, 7.553, 12.385], [3.204, 2.554, 9.442], [5.884, 4.93, 5.133], [5.611, 4.199, 21.851], [5.613, 7.7, 21.844], [8.139, 0.706, 22.045], [0.332, 7.683, 19.767], [8.136, 7.704, 22.042], [4.354, 0.699, 23.428], [5.531, 0.549, 19.78], [9.604, 4.202, 23.44], [2.884, 7.696, 22.035], [3.918, 3.905, 18.59], [6.968, 7.726, 18.19], [0.364, 0.712, 21.846], [1.516, 0.756, 14.916], [9.563, 7.89, 18.139], [4.356, 4.198, 23.433], [8.162, 9.432, 18.607], [2.801, 9.648, 18.507], [5.644, 2.452, 23.808], [1.162, 6.027, 16.676], [0.36, 4.2, 21.857], [9.604, 7.703, 23.429], [7.856, 2.576, 18.323], [0.122, 4.15, 19.684], [3.205, 2.445, 23.862], [1.532, 9.559, 20.199], [9.319, 4.15, 17.966], [0.396, 9.454, 23.791], [7.506, 2.387, 16.492], [1.773, 9.45, 22.324], [0.362, 7.698, 21.846], [2.888, 0.703, 22.037], [3.206, 9.448, 23.849], [9.523, 5.962, 19.767], [0.119, 0.733, 19.691], [5.45, 4.424, 19.735], [6.582, 10.197, 15.475], [8.455, 5.958, 23.861], [9.608, 0.704, 23.431], [5.615, 0.71, 21.849], [1.769, 2.45, 22.336], [6.347, 5.347, 14.854], [5.644, 9.451, 23.795], [4.368, 9.227, 19.677], [7.02, 5.952, 22.333], [2.598, 2.456, 18.1], [8.136, 4.203, 22.054], [6.829, 4.413, 18.271], [3.206, 5.952, 23.859], [5.573, 7.6, 19.706], [7.023, 9.454, 22.332], [3.82, 1.078, 18.977], [9.508, 9.495, 20.071], [8.238, 5.984, 18.2], [6.403, 2.495, 20.06], [4.353, 7.697, 23.423], [1.768, 5.947, 22.336], [8.457, 9.453, 23.86], [2.718, 5.84, 18.186], [0.395, 5.954, 23.807], [7.02, 2.454, 22.338], [4.327, 6.491, 17.209], [9.396, 2.383, 19.797], [6.821, 9.376, 20.238], [1.474, 2.401, 20.115], [6.807, 5.996, 20.227], [4.228, 6.134, 19.789], [9.104, 6.13, 16.344], [0.099, 2.505, 16.41], [8.457, 2.452, 23.867], [5.644, 5.951, 23.8], [0.396, 2.449, 23.81], [2.885, 4.199, 22.051], [6.864, 2.405, 13.789], [4.038, 0.47, 14.292], [4.857, 7.847, 14.651], [0.006, 7.407, 16.522], [4.874, 9.57, 15.258], [4.799, 6.163, 15.474], [5.67, 4.317, 12.221], [0.007, 0.506, 16.039], [7.075, 4.235, 13.586], [8.894, 4.077, 14.702], [0.257, 9.114, 16.037], [1.502, 5.899, 20.133], [1.924, 7.81, 18.415], [9.148, 0.612, 14.862], [3.239, 2.144, 16.266], [3.954, 9.554, 16.842], [9.412, 0.426, 17.866], [1.084, 4.331, 14.59], [1.447, 4.128, 18.169], [10.228, 4.306, 15.9], [7.458, 1.292, 15.094], [6.907, 0.583, 18.373], [0.116, 5.595, 12.267], [3.943, 0.333, 11.596]]}, "structure_after_r2SCAN": {"cell_angstrom": [10.5, 10.5, 29.0], "elements": "Si Si O O O O O Si O O Si O O O Si O O O Si O O Si Si O O O O Si O O O O Si O Si O Si O Si O O O O O Si O Si Si Si O O Si Si O O O O O O Si O O O O O Si O Si Si O Si O O O O Hf O Hf Hf Hf O O O O O O Hf Hf Hf O O O Hf Hf Hf O O O O O Hf O O O O Hf Hf O O Hf O Hf O O O Hf Hf O O O Hf Hf O O Hf O Hf Hf O Hf O Hf O O O O O O O O O O O O O O O Ga Nb Ga O Nb Nb O O O O O O O O O O Nb Ga O O Ga", "tags": "000111010100000011001001000110110001111011011111100000000101101100010110222122122112112112122112112122221111222212121212121111222122111111112222111111111111111111111111", "positions_angstrom": [[7.484, 8.54, 6.097], [7.099, 0.85, 6.086], [1.597, 6.34, 5.755], [5.72, 0.105, 11.896], [4.334, 3.555, 10.015], [8.369, 0.201, 11.402], [4.735, 9.194, 8.764], [1.735, 8.883, 11.512], [6.748, 2.186, 5.219], [0.094, 8.979, 11.332], [2.865, 2.581, 6.222], [6.34, 3.605, 7.33], [8.898, 7.745, 6.144], [1.711, 3.65, 5.785], [1.023, 4.974, 6.396], [5.766, 0.5, 6.985], [3.71, 4.842, 14.828], [8.229, 4.919, 12.149], [5.43, 6.338, 5.861], [4.28, 2.982, 5.582], [6.699, 2.356, 10.804], [6.027, 9.98, 8.236], [9.657, 0.68, 7.916], [0.415, 0.861, 10.85], [5.428, 6.012, 7.476], [2.886, 7.628, 7.712], [1.308, 4.886, 7.998], [2.705, 4.197, 13.797], [1.65, 6.184, 10.186], [9.919, 5.189, 6.204], [6.72, 0.223, 9.443], [9.767, 5.196, 9.852], [6.574, 5.019, 8.113], [10.076, 2.051, 8.71], [5.82, 3.424, 5.789], [1.759, 2.973, 10.027], [6.88, 0.744, 10.946], [1.59, 0.515, 17.895], [1.646, 6.051, 11.802], [6.456, 7.503, 5.431], [3.051, 2.615, 13.519], [9.94, 3.133, 11.258], [7.07, 8.876, 7.645], [2.691, 4.974, 12.379], [5.798, 3.716, 10.686], [6.546, 4.775, 9.701], [9.621, 4.71, 11.39], [3.045, 1.479, 14.673], [9.77, 10.23, 10.684], [3.097, 2.569, 7.821], [2.08, 8.963, 5.626], [1.762, 10.338, 6.456], [2.645, 7.499, 6.107], [8.332, 1.097, 7.106], [2.472, 10.2, 7.9], [7.482, 9.965, 5.285], [10.321, 6.966, 8.155], [2.5, 8.76, 10.084], [4.007, 6.961, 5.418], [0.544, 5.829, 9.07], [2.536, 10.041, 12.297], [2.395, 1.121, 5.701], [9.498, 10.048, 9.084], [3.642, 1.096, 10.016], [0.201, 0.15, 6.785], [9.241, 6.435, 7.034], [7.943, 5.784, 7.725], [0.302, 2.308, 10.162], [3.154, 8.936, 8.634], [1.968, 7.522, 12.374], [3.214, 2.536, 9.435], [5.884, 4.93, 5.133], [5.759, 4.09, 21.738], [5.762, 7.59, 21.731], [8.287, 0.596, 21.932], [0.505, 7.573, 19.646], [8.284, 7.595, 21.929], [4.503, 0.59, 23.315], [5.685, 0.438, 19.662], [9.753, 4.092, 23.327], [3.033, 7.587, 21.922], [4.074, 3.792, 18.481], [7.138, 7.612, 18.091], [0.512, 0.603, 21.733], [1.656, 0.673, 14.811], [9.738, 7.785, 18.031], [4.504, 4.088, 23.32], [8.33, 9.322, 18.504], [2.968, 9.54, 18.362], [5.793, 2.342, 23.695], [1.31, 5.92, 16.57], [0.508, 4.09, 21.744], [9.753, 7.593, 23.316], [8.015, 2.452, 18.206], [0.283, 4.036, 19.565], [3.353, 2.336, 23.749], [1.7, 9.458, 20.082], [9.468, 4.035, 17.861], [0.544, 9.345, 23.678], [7.613, 2.249, 16.398], [1.921, 9.341, 22.21], [0.511, 7.589, 21.733], [3.037, 0.593, 21.924], [3.354, 9.338, 23.736], [9.693, 5.854, 19.641], [0.286, 0.622, 19.578], [5.612, 4.313, 19.609], [6.712, 10.068, 15.371], [8.603, 5.848, 23.748], [9.756, 0.594, 23.318], [5.764, 0.6, 21.736], [1.917, 2.34, 22.223], [6.492, 5.258, 14.821], [5.792, 9.341, 23.682], [4.544, 9.115, 19.517], [7.169, 5.843, 22.22], [2.764, 2.347, 17.974], [8.284, 4.093, 21.941], [6.986, 4.304, 18.16], [3.354, 5.843, 23.746], [5.746, 7.494, 19.601], [7.172, 9.345, 22.219], [3.98, 0.963, 18.847], [9.668, 9.386, 19.972], [8.394, 5.864, 18.081], [6.564, 2.384, 19.95], [4.502, 7.588, 23.31], [1.916, 5.837, 22.223], [8.606, 9.344, 23.747], [2.871, 5.728, 18.04], [0.543, 5.845, 23.694], [7.169, 2.344, 22.225], [4.427, 6.382, 17.032], [9.562, 2.272, 19.699], [6.987, 9.268, 20.134], [1.64, 2.29, 20.005], [6.971, 5.882, 20.122], [4.408, 6.035, 19.632], [9.259, 6.022, 16.24], [0.227, 2.386, 16.325], [8.605, 2.343, 23.754], [5.792, 5.842, 23.687], [0.545, 2.34, 23.697], [3.033, 4.089, 21.938], [6.989, 2.296, 13.693], [4.182, 0.401, 14.18], [4.97, 7.757, 14.47], [0.158, 7.302, 16.4], [5.006, 9.467, 15.105], [4.908, 6.079, 15.3], [5.713, 4.258, 12.221], [0.161, 0.409, 15.939], [7.148, 4.142, 13.52], [9.008, 3.946, 14.635], [0.408, 9.017, 15.953], [1.664, 5.786, 20.031], [2.097, 7.698, 18.317], [9.279, 0.497, 14.787], [3.379, 2.084, 16.13], [4.074, 9.438, 16.688], [9.563, 0.336, 17.78], [1.22, 4.196, 14.485], [1.596, 4.007, 18.051], [10.365, 4.19, 15.786], [7.584, 1.173, 14.976], [7.065, 0.46, 18.277], [0.175, 5.57, 12.264], [3.967, 0.308, 11.577]]}, "run_times": ["melt and quench of 2 cells with the learned potential PET-MAD, 64 runs (168 atoms): 3,096 to 5,842 s each on 4 vCPUs (AMD EPYC, Intel Xeon).", "r²SCAN relaxation, 127 runs (168 atoms): 116 to 860 s each on 16 vCPUs (AMD EPYC, Intel Xeon).", "HSE06 single point, 4 runs (168 atoms): 423 to 811 s each on 16 vCPUs (AMD EPYC, Intel Xeon)."]}